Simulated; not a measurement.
{"formula": "LaNi2Au3", "space_group": "Imm2", "property": "electric field gradients and quadrupole couplings", "method": {"name": "r²SCAN", "program": "our DFT code", "known_error": "These runs use's own PAW data, which differ from the ground state's."}, "notes": ["The gradients are for atoms at rest. Vzz is the tensor's principal value of largest size. A coupling is the size of eQVzz/h, for the isotope's tabulated quadrupole moment Q (Stone, IAEA, INDC(NDS)-0833, 2021). A site's number counts its element's sites in the structure's order.", "Spin–orbit coupling is left out, which can move the gradients at and beside Au. In our tests it moved some heavy elements' by next to nothing, and Bi's in Bi₂Se₃ by over half."], "caution": "Some of these results are doubtful; see the notes after them.", "values": {"sites": {"La": {"Vzz_1e21_V_per_m2": -2.08, "asymmetry": 0.35, "isotope": "139La", "quadrupole_coupling_size_MHz": 10.3, "highest_NQR_line_MHz": 2.19}, "Ni": {"Vzz_1e21_V_per_m2": -1.34, "asymmetry": 0.34, "isotope": "61Ni", "quadrupole_coupling_size_MHz": 5.27, "highest_NQR_line_MHz": 2.68}, "Au1": {"Vzz_1e21_V_per_m2": 6.32, "asymmetry": 0.28, "Vzz_axis": "along a", "isotope": "197Au", "quadrupole_coupling_size_MHz": 83.7, "highest_NQR_line_MHz": 42.4}, "Au2": {"Vzz_1e21_V_per_m2": -31.7, "asymmetry": 0.01, "Vzz_axis": "at 35° to its shortest bond (to Ni)", "isotope": "197Au", "quadrupole_coupling_size_MHz": 419, "highest_NQR_line_MHz": 210}}}, "structure": {"cell": {"a": 5.487, "b": 5.29, "c": 7.249}, "sites": [["La", "2a", 0, 0, 0], ["Ni", "4d", 0, 0.2551, 0.3721], ["Au", "2b", 0, 0.5, 0.7277], ["Au", "4c", 0.2489, 0, 0.6145]], "relaxed_in": "r²SCAN", "starting_structure": "a guess, made by putting other elements into a structure that a learned potential had relaxed, and scaling its cell"}, "ground_state": {"method": "r²SCAN", "program": "our DFT code", "energy_above_hull_meV_per_atom": 93, "magnetic_order": "none"}, "notes_on_the_results": {"notes": ["By Löwdin's projections in our DFT code, Au1's d orbitals hold 9.71 electrons, and dxy + dx²−y² − (dxz + dyz)/2 − dz² is +0.01, with z along the axis of Vzz; Au2's d orbitals hold 9.62 electrons, and dxy + dx²−y² − (dxz + dyz)/2 − dz² is +0.03, with z along the axis of Vzz. These counts move charge from anions to cations, so they compare only between sites with like neighbours, and to about 0.03 electron. A positive imbalance makes Vzz more positive, but uneven p orbitals, which aren't counted, often outweigh it.", "The gradient at Au1 and Au2 is less sure than the known error says. Those of linear gold(I) were 11 to 38% too small, and those of square-planar gold(III) up to 1.9 mm/s off, most of all where the measured one is near zero.", "The gradient at Ni is less sure than the known error says. In our repeats of gradients over 0.3 × 10²¹ V/m² that passed our other checks, our DFT code's and VASP's sizes differed by over a quarter at 17 of 48 sites of Ni, against 4% of the sites of most other elements.", "At La and Ni, a coarser mesh of k-points may change the gradient by up to a quarter, or by 0.04 × 10²¹ V/m² where it is small."]}, "run_times": {"this_property": ["Our DFT code, r²SCAN single point with electric field gradients (6 atoms, 3,888 k-points): 1.7 min on 4 vCPUs (Intel Xeon).", "Our DFT code, r²SCAN single point with electric field gradients on a coarser k-mesh as a check (6 atoms, 12×12×12 k-mesh): 2.0 min on 4 vCPUs (Intel Xeon).", "Our DFT code, r²SCAN single point (6 atoms, 10×10×10 k-mesh): 51 s on 4 vCPUs (AMD EPYC).", "Together these used 18 vCPU-minutes."]}}